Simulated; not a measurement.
{"formula": "TiNiSi", "space_group": "Pnma", "property": "dilute substitutional solute", "of": {"solute": "Ga"}, "method": {"name": "r²SCAN supercell, relaxed in a fixed cell and corrected for its strain", "program": "dft", "known_error": "In pure non-magnetic metals, plain r²SCAN missed 22 measured heats of solution by 0.13 eV on average and up to 0.5, 32 changes of volume by 0.6 Å³ and up to 3.8, with transition metals' the worst, and 18 bindings with a vacancy by 0.07 eV and up to 0.2, and all three heats at saturation were 0.3 to 0.7 eV too high; no compound was checked."}, "notes": ["One atom of Ga took the place of one of Si or Ni or Ti in a supercell of 48 atoms that repeats every 9.3 Å, and the atoms were relaxed in the fixed cell. Each of three unlike sites was calculated."], "caution": "The crystal's structure or ground state is in some doubt; see the notes after the results.", "values": {"replaces": "Si", "heat_of_solution_from_its_element_eV": -0.65, "chemical_potential_of_the_replaced_atom_for_that_heat_from_its_element_eV": -1.8, "heat_of_solution_at_saturation_eV": 0.29, "change_of_volume_Å3_per_solute_atom": 2.7}, "structure": {"cell": {"a": 6.128, "b": 3.642, "c": 6.967}, "sites": [["Ti", "4c", 0.0218, 0.25, 0.1814], ["Ni", "4c", 0.1401, 0.25, 0.5603], ["Si", "4c", 0.2667, 0.25, 0.8787]], "relaxed_in": "r²SCAN", "starting_structure": "a measured one from the Crystallography Open Database"}, "ground_state": {"method": "r²SCAN", "program": "dft", "energy_above_hull_meV_per_atom": 0, "magnetic_order": "none"}, "notes_on_the_results": {"notes": ["Its heat of solution on Si is −0.65 eV, counted from α-Ga (space group Cmce), so dissolving it gives off heat. That is for the growth of the host that favours the solute most, with a chemical potential, counted from the element at 0 K, of −1.80 eV for Si, in equilibrium with solid TiNi from the Materials Project. The heat would be 0.58 eV on Ni and 1.15 eV on Ti, in the growth that favours each. So those differences needn't be site preferences. The Ga prefers the site of Si to that of Ni by 1.64 eV where the host is grown poorest in Si, the site of Ni to that of Si by 0.44 eV where it is poorest in Ni, and the site of Ni to that of Si by 0.25 eV where it is poorest in Ti. At saturation the heat on Si is 0.29 eV, with chemical potentials, counted from the elements at 0 K, of −0.91 eV for Ga and −1.77 eV for Si, in equilibrium with solid TiNiGa from the Materials Project. The higher the heat at saturation, the less dissolves.", "With the Ga on Si, relaxing moves the nearest atoms: 4 Ni by 0.05 Å outwards; 5 Ti by 0.02 Å outwards. The Ga ends 0.03 Å off the site, and as nearest neighbours has 4 Ni at 2.35 to 2.41 Å and 5 Ti at 2.58 to 2.65 Å. By the cell's stress and the host's bulk modulus, each atom of Ga would swell the crystal by 2.7 Å³, or 21% of a mean atom's volume. This state has no moments, and no run started with one on the solute.", "On Ni the Ga would change the volume by +5.1 Å³, and has 4 Si at 2.40 to 2.49 Å, 2 Ni at 2.71 Å and 6 Ti at 2.77 to 2.85 Å. On Ti it would change the volume by +0.4 Å³, and has 5 Si at 2.57 to 2.68 Å, 6 Ni at 2.75 to 2.86 Å and 2 Ti at 3.07 Å.", "No site between the atoms was calculated. Each cell was relaxed again after the Ga had been pushed 0.3 Å off its place, so that no symmetry could hold it. That gained no more than 0.02 eV. A lower form may still have been missed. Zero-point motion and the entropy of vibrations are left out.", "The remaining notes are on the crystal's structure and ground state.", "Learned potentials relaxed some other structures of this formula and put them higher, and DFT didn't calculate them, so one may still be lower."]}, "run_times": {"this_property": ["Choice of a supercell: 2 s on 16 vCPUs (Intel Xeon).", "r²SCAN single point (12 atoms, 980 k-points): 22 s on 4 vCPUs (AMD EPYC).", "r²SCAN single point, 8 runs: from 10 s (12 atoms, 980 k-points) to 2.4 min (48 atoms, 245 k-points) on 16 vCPUs (AMD EPYC), summing to 8.9 min.", "r²SCAN relaxation in a fixed cell, 9 runs (48 atoms, 3×3×3 k-mesh): from 17 s (4 steps) to 44 s (5 steps) on 16 vCPUs (AMD EPYC), summing to 5.0 min.", "Together these used 3.7 vCPU-hours.", "Its runs, timed or not, include those on the perfect crystal, but not any shared ones behind its elements' energies and its competing phases."]}}